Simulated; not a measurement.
{"material": "amorphous SiO₂/largely crystalline HfO₂ with an oxide layer of 50% Nb and 50% Ti", "family": "dipole layers between amorphous silica and largely crystalline hafnia", "design": {"dopant": "Nb", "codopant": "Ti", "share": 50}, "added_cations_1e14_per_cm2": {"Nb": 3.63, "Ti": 3.63}, "method": "Learned potentials made this structure. NEP89 quenched the two films, and PET-MAD relaxed them, and then, with every mass set to 25 u, melted the middle of the stack at 5000 K, held it at 3200 K for 4.5 ps, cooled it to 1400 K in 9 ps and then to 100 K, and relaxed it. r²SCAN at 500 eV (PAW, Γ point, dipole correction) then relaxed it for up to 12 steps, towards 0.12 eV/Å. Atoms tagged 0 stayed where the potentials put them, and those tagged 2 moved as one body. The undoped stacks' and crystalline oxides' values were calculated beforehand in the DFT code, with the same PAW files. A threshold shift is the vacuum step of a blank, which is the same stack with a layer of HfO₂, less this stack's.", "check_against_measurements": "This method missed its check: for six elements, differences between mean shifts were 0.32 V off, where 0.25 was allowed and predicting no change gives 0.44. That supports a large change's direction, and not its size. The other quantities are unchecked. No measured shift was compared for Nb. Measured with Ti alone, in other stacks: about +0.25 V for 1 nm of its oxide (Maeng et al., Applied Physics Letters 96, 082905, 2010).", "limits": "There is no silicon channel, gate metal or fixed charge, and the layer was put at the interface by hand. The potentials have no explicit long-range electrostatics. PET-MAD's energies favour large dipoles more than r²SCAN's do, so it probably exaggerates differences between layers. The slab's free faces can set its gap. The melt's height is fixed by an assumed volume for each oxide, which the added thickness mostly repeats.", "note": "This is one small glass. Its step scatters from glass to glass by 0.6 to 1.2 V, depending on the layer, so only the mean of many is a prediction. A state's shares are as the DFT code divides it among the atoms, and another division would give other shares.", "zero_of_the_shifts": "The blank only adds HfO₂ to HfO₂, which should shift nothing, yet its vacuum step lies 0.26 ± 0.05 V from that of the stack with no layer, for an unknown cause. So the zero of these shifts is unsure by about that much, and those from the blank were mostly more negative than the measured ones. This layer's mean shift is negative from the blank and positive from the stack with no layer, so the calculation doesn't show which way it moves a threshold.", "threshold_shift_of_all_cells_V": {"mean": -0.101, "standard_error": 0.06, "cells": 127, "mean_from_the_stack_with_no_layer": 0.162}, "r2SCAN": {"vacuum_step_hafnia_less_silica_eV": -0.869, "slab_gap_eV": 2.872, "highest_filled_state_shares": {"O": 0.95, "Si": 0.0, "Hf": 0.03, "Ti": 0.0, "Nb": 0.01}, "lowest_empty_state_shares": {"O": 0.31, "Si": 0.01, "Hf": 0.02, "Ti": 0.17, "Nb": 0.5}, "threshold_shift_V": 0.415, "largest_force_left_eV_per_angstrom": 0.047, "dopants": {"Nb": {"effective_coordination_number": 4.95, "oxygen_bond_angstrom": 1.949, "share_of_its_oxygens_on_Si": 0.24, "share_of_its_oxygens_on_Hf": 0.59}, "Ti": {"effective_coordination_number": 4.61, "oxygen_bond_angstrom": 1.877, "share_of_its_oxygens_on_Si": 0.28, "share_of_its_oxygens_on_Hf": 0.67}}, "Si_O_Si_bridges": 43, "oxygens_on_one_Si": 10, "O_O_bonds": 0}, "structure_from_the_learned_potentials": {"cell_angstrom": [10.5, 10.5, 30.0], "elements": "O O Si Si Si O O O Si O O Si O O Si O Si O Si Si O O O O O Si O Si O O O O Si O Si Si O O Si O O O O Si O O O O O O Si O O Si O O O O O O Si O Si O Si Si O O O Si Si O O O O O O O Hf O O Hf O Hf O Hf Hf O Hf O Hf Hf O O Hf O O O Hf O O O O O O Hf O O Hf O O Hf O O Hf O Hf O Hf O Hf Hf Hf O Hf O Hf O O O Hf O O O O O O O O O Hf O O Hf O O Ti O O Ti O O O Nb O O O O Nb Ti Ti O O O O O O Nb Nb O", "tags": "11100011100110011011101000011110000000100010011110101111001111101011100022111121112122111221121122212221122111211111211112212211121212112211111211111111111111111111111111", "positions_angstrom": [[5.766, 8.99, 10.63], [0.184, 0.792, 10.048], [0.817, 6.508, 11.484], [5.177, 0.056, 7.146], [10.236, 8.836, 7.532], [8.065, 0.122, 8.846], [3.542, 3.045, 12.785], [9.01, 2.325, 12.083], [5.628, 0.728, 12.884], [1.141, 4.42, 7.926], [4.697, 5.555, 5.966], [2.322, 2.026, 12.623], [7.74, 4.969, 11.602], [2.021, 5.082, 5.561], [1.091, 3.98, 6.36], [10.493, 7.889, 11.939], [7.088, 9.086, 11.592], [6.965, 6.523, 7.109], [9.34, 10.328, 9.849], [4.876, 4.806, 9.789], [1.237, 6.351, 9.888], [5.476, 10.496, 8.709], [8.052, 6.719, 9.542], [4.266, 1.364, 6.747], [8.49, 2.088, 7.117], [3.159, 6.142, 6.092], [2.283, 10.496, 5.776], [4.713, 10.146, 10.152], [0.831, 2.582, 12.968], [2.312, 1.618, 11.058], [2.074, 6.505, 12.525], [9.384, 10.019, 6.736], [2.674, 8.983, 6.29], [4.204, 9.258, 6.867], [2.622, 1.268, 6.76], [8.585, 3.684, 6.773], [8.774, 4.814, 7.953], [2.877, 6.382, 7.679], [1.86, 0.635, 9.867], [6.706, 0.15, 6.54], [2.934, 7.616, 5.408], [1.292, 8.655, 7.121], [1.402, 6.846, 15.199], [8.154, 0.487, 7.267], [1.854, 2.555, 6.181], [8.485, 9.764, 11.093], [3.261, 4.792, 9.627], [9.531, 9.102, 14.349], [5.2, 3.566, 10.771], [9.471, 7.399, 7.34], [5.072, 3.45, 12.384], [7.084, 4.106, 6.182], [7.358, 7.531, 11.93], [10.062, 1.522, 13.03], [4.786, 0.623, 11.483], [3.855, 7.24, 14.286], [10.009, 3.853, 5.926], [5.543, 4.683, 8.329], [2.415, 3.131, 18.85], [2.466, 0.878, 13.799], [7.176, 6.309, 10.869], [5.39, 4.827, 13.149], [0.136, 9.041, 13.12], [2.164, 1.002, 8.319], [2.285, 7.332, 13.936], [2.068, 5.464, 8.742], [0.072, 0.06, 12.537], [3.069, 9.933, 10.003], [6.107, 2.28, 12.87], [8.352, 6.4, 7.972], [6.032, 5.204, 6.856], [10.206, 9.215, 9.113], [9.433, 3.303, 22.948], [1.928, 10.164, 22.329], [10.379, 10.451, 19.046], [5.955, 5.676, 15.943], [2.5, 5.54, 17.729], [10.441, 8.465, 20.445], [3.37, 8.564, 22.778], [7.728, 8.203, 19.394], [7.761, 4.465, 21.056], [1.393, 10.093, 20.352], [10.012, 8.647, 24.592], [5.992, 3.685, 21.734], [1.958, 1.569, 24.254], [3.139, 1.527, 22.591], [6.541, 4.336, 17.27], [5.06, 5.71, 21.606], [2.526, 3.707, 16.697], [4.187, 3.346, 22.744], [8.745, 1.384, 22.743], [3.648, 8.727, 18.394], [6.839, 5.669, 18.896], [6.869, 4.72, 23.488], [5.958, 10.487, 21.662], [4.881, 3.512, 20.066], [9.824, 6.997, 22.707], [7.271, 7.71, 24.519], [5.995, 6.584, 23.567], [0.582, 4.615, 16.493], [9.938, 10.139, 22.452], [1.563, 3.519, 22.454], [2.039, 8.615, 24.408], [6.803, 1.971, 22.262], [1.757, 7.819, 18.491], [0.684, 6.89, 24.168], [1.782, 6.779, 22.469], [2.939, 0.017, 19.019], [6.15, 7.165, 20.325], [2.387, 5.106, 20.636], [1.951, 4.994, 24.477], [4.063, 1.859, 19.021], [10.137, 3.278, 18.895], [6.725, 10.042, 12.852], [8.815, 1.499, 19.071], [3.576, 1.702, 16.628], [8.778, 5.207, 22.709], [1.937, 1.569, 20.862], [0.926, 3.272, 20.434], [1.215, 2.337, 15.932], [1.014, 6.819, 20.406], [3.082, 5.14, 22.768], [0.57, 3.352, 24.148], [8.336, 10.06, 17.815], [8.441, 8.507, 23.114], [9.954, 1.387, 24.436], [0.818, 6.637, 17.046], [10.244, 5.074, 20.919], [7.37, 0.378, 20.12], [7.438, 10.3, 23.112], [3.824, 5.037, 19.202], [9.974, 5.178, 24.489], [5.495, 8.873, 17.473], [5.455, 8.355, 22.33], [7.479, 6.951, 22.003], [3.104, 9.537, 16.476], [4.0, 6.73, 23.829], [4.366, 10.488, 23.016], [4.452, 6.916, 19.175], [5.657, 0.917, 18.019], [8.764, 4.75, 19.291], [9.678, 1.883, 20.913], [4.543, 1.204, 20.87], [0.746, 10.237, 24.042], [7.29, 0.112, 15.642], [9.21, 1.668, 16.936], [6.614, 9.689, 18.589], [5.384, 9.166, 19.984], [9.23, 4.023, 14.289], [9.476, 8.701, 18.75], [10.418, 5.198, 11.811], [0.623, 10.405, 16.148], [6.377, 2.734, 15.905], [5.772, 1.058, 16.026], [5.613, 6.098, 10.453], [1.66, 8.831, 13.678], [4.922, 0.566, 14.362], [9.862, 8.296, 16.99], [9.798, 3.251, 15.94], [4.719, 5.638, 14.638], [9.11, 4.14, 12.442], [10.061, 6.422, 18.791], [8.596, 4.41, 16.95], [9.531, 1.378, 14.565], [4.565, 3.821, 17.675], [3.44, 4.529, 15.174], [7.533, 3.059, 18.795], [2.334, 0.526, 15.666], [9.278, 10.239, 15.925], [2.672, 8.39, 20.763]]}, "structure_after_r2SCAN": {"cell_angstrom": [10.5, 10.5, 30.0], "elements": "O O Si Si Si O O O Si O O Si O O Si O Si O Si Si O O O O O Si O Si O O O O Si O Si Si O O Si O O O O Si O O O O O O Si O O Si O O O O O O Si O Si O Si Si O O O Si Si O O O O O O O Hf O O Hf O Hf O Hf Hf O Hf O Hf Hf O O Hf O O O Hf O O O O O O Hf O O Hf O O Hf O O Hf O Hf O Hf O Hf Hf Hf O Hf O Hf O O O Hf O O O O O O O O O Hf O O Hf O O Ti O O Ti O O O Nb O O O O Nb Ti Ti O O O O O O Nb Nb O", "tags": "11100011100110011011101000011110000000100010011110101111001111101011100022111121112122111221121122212221122111211111211112212211121212112211111211111111111111111111111111", "positions_angstrom": [[5.797, 8.955, 10.593], [0.204, 0.802, 10.014], [0.904, 6.489, 11.417], [5.177, 0.056, 7.146], [10.236, 8.836, 7.532], [8.065, 0.122, 8.846], [3.68, 3.057, 12.73], [9.168, 2.287, 11.962], [5.682, 0.673, 12.835], [1.141, 4.42, 7.926], [4.697, 5.555, 5.966], [2.477, 2.029, 12.509], [7.826, 4.924, 11.506], [2.021, 5.082, 5.561], [1.091, 3.98, 6.36], [10.594, 7.858, 11.871], [7.12, 9.035, 11.559], [6.965, 6.523, 7.109], [9.353, 10.337, 9.84], [4.881, 4.793, 9.782], [1.232, 6.384, 9.811], [5.476, 10.496, 8.709], [8.048, 6.738, 9.529], [4.266, 1.364, 6.747], [8.49, 2.088, 7.117], [3.159, 6.142, 6.092], [2.283, 10.496, 5.776], [4.722, 10.105, 10.138], [0.99, 2.576, 12.876], [2.406, 1.692, 10.932], [2.228, 6.478, 12.362], [9.384, 10.019, 6.736], [2.674, 8.983, 6.29], [4.204, 9.258, 6.867], [2.622, 1.268, 6.76], [8.585, 3.684, 6.773], [8.774, 4.814, 7.953], [2.877, 6.382, 7.679], [1.882, 0.628, 9.85], [6.706, 0.15, 6.54], [2.934, 7.616, 5.408], [1.292, 8.655, 7.121], [1.717, 6.843, 15.035], [8.154, 0.487, 7.267], [1.854, 2.555, 6.181], [8.518, 9.735, 11.082], [3.262, 4.797, 9.638], [9.752, 9.074, 14.234], [5.263, 3.515, 10.69], [9.471, 7.399, 7.34], [5.212, 3.403, 12.304], [7.084, 4.106, 6.182], [7.38, 7.483, 11.925], [10.244, 1.5, 12.892], [4.801, 0.576, 11.468], [4.12, 7.262, 14.012], [10.009, 3.853, 5.926], [5.543, 4.683, 8.329], [2.746, 3.083, 18.644], [2.65, 0.812, 13.584], [7.201, 6.272, 10.851], [5.616, 4.773, 13.036], [0.334, 9.025, 12.999], [2.164, 1.002, 8.319], [2.534, 7.327, 13.736], [2.068, 5.464, 8.742], [0.246, 0.034, 12.402], [3.07, 9.905, 10.001], [6.218, 2.206, 12.778], [8.352, 6.4, 7.972], [6.032, 5.204, 6.856], [10.206, 9.215, 9.113], [9.812, 3.228, 22.734], [2.306, 10.088, 22.115], [10.721, 10.375, 18.864], [6.269, 5.708, 15.767], [2.78, 5.484, 17.598], [10.815, 8.384, 20.26], [3.748, 8.489, 22.563], [8.07, 8.149, 19.191], [8.142, 4.383, 20.847], [1.744, 10.019, 20.154], [10.39, 8.572, 24.378], [6.372, 3.605, 21.51], [2.337, 1.494, 24.04], [3.518, 1.452, 22.377], [6.866, 4.338, 17.047], [5.436, 5.639, 21.395], [2.831, 3.673, 16.522], [4.566, 3.27, 22.529], [9.123, 1.309, 22.529], [3.99, 8.66, 18.212], [7.177, 5.612, 18.71], [7.247, 4.645, 23.274], [6.332, 10.424, 21.461], [5.211, 3.445, 19.87], [10.203, 6.922, 22.492], [7.649, 7.635, 24.305], [6.374, 6.509, 23.353], [0.897, 4.581, 16.274], [10.317, 10.064, 22.238], [1.941, 3.444, 22.24], [2.418, 8.54, 24.193], [7.178, 1.897, 22.056], [2.1, 7.782, 18.29], [1.063, 6.815, 23.953], [2.16, 6.704, 22.255], [3.294, -0.061, 18.837], [6.509, 7.113, 20.123], [2.754, 5.045, 20.44], [2.329, 4.919, 24.263], [4.363, 1.798, 18.856], [10.49, 3.223, 18.695], [6.751, 9.974, 12.822], [9.159, 1.452, 18.887], [3.871, 1.672, 16.497], [9.156, 5.132, 22.494], [2.334, 1.508, 20.632], [1.285, 3.204, 20.229], [1.533, 2.304, 15.715], [1.378, 6.734, 20.207], [3.46, 5.065, 22.554], [0.948, 3.277, 23.934], [8.68, 10.011, 17.628], [8.819, 8.432, 22.9], [10.332, 1.312, 24.222], [1.139, 6.591, 16.869], [10.616, 5.01, 20.71], [7.732, 0.314, 19.921], [7.816, 10.225, 22.898], [4.185, 4.99, 19.007], [10.353, 5.103, 24.274], [5.838, 8.838, 17.268], [5.833, 8.28, 22.116], [7.855, 6.882, 21.783], [3.419, 9.488, 16.281], [4.378, 6.655, 23.615], [4.744, 10.413, 22.801], [4.818, 6.863, 18.951], [5.975, 0.879, 17.863], [9.116, 4.685, 19.077], [10.071, 1.813, 20.707], [4.918, 1.138, 20.678], [1.124, 10.162, 23.828], [7.568, 0.106, 15.509], [9.557, 1.636, 16.786], [6.95, 9.641, 18.388], [5.735, 9.107, 19.781], [9.4, 3.986, 14.161], [9.828, 8.63, 18.578], [10.538, 5.163, 11.746], [0.948, 10.388, 15.937], [6.708, 2.722, 15.724], [6.072, 1.058, 15.901], [5.626, 6.07, 10.468], [1.879, 8.816, 13.488], [5.021, 0.551, 14.34], [10.217, 8.268, 16.821], [10.124, 3.199, 15.753], [5.001, 5.689, 14.482], [9.214, 4.104, 12.337], [10.388, 6.383, 18.597], [8.931, 4.365, 16.791], [9.756, 1.352, 14.437], [4.901, 3.808, 17.472], [3.729, 4.594, 15.042], [7.872, 2.992, 18.613], [2.688, 0.484, 15.469], [9.598, 10.223, 15.789], [3.05, 8.32, 20.547]]}, "run_times": ["melt and quench of 2 cells with the learned potential PET-MAD, 64 runs (170 atoms): 3,146 to 6,176 s each on 4 vCPUs (AMD EPYC, Intel Xeon).", "r²SCAN relaxation, 128 runs (170 atoms): 121 to 944 s each on 16 vCPUs (AMD EPYC, Intel Xeon).", "HSE06 single point, 4 runs (170 atoms): 525 to 1,645 s each on 16 vCPUs (AMD EPYC, Intel Xeon)."]}